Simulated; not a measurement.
{"formula": "LaZnNiFeO6", "space_group": "Cm", "property": "relaxed structure and formation energy", "method": {"name": "r²SCAN+U (U = 2.4 eV on Ni and 2.5 eV on Fe)", "program": "dft", "known_error": "On oxides and halides with a U in our tests, it missed measured formation enthalpies by 0.03 eV per atom and volumes by 1% on average. Its competing phases and elements may have used any of our builds. Put on one zero, their energies agreed within 0.13 meV per atom in nine of ten, but about one magnetic run in fifty ended in another state."}, "notes": ["A learned potential took the relaxation's first steps, and DFT finished it. No distortion of lower symmetry was looked for, except any that an order of spins or orbitals brings, so the crystal may be unstable against one.", "The hull is built from a list of measured and predicted phases of these elements, in the same method. Most of those were relaxed by a learned potential and then loosely by DFT, which in a few left the potential's cell as it was.", "The energies of the metals with a U, and of O₂, F₂ and Cl₂, each have a shift that is fitted to measured formation enthalpies.", "A label such as O1 counts that element's sites, in the structure's order.", "Our list of phases has no other structure of this formula, so none was compared.", "r²SCAN+U can choose the wrong magnetic order, or give one to a crystal that really has none."], "caution": "Some of these results are doubtful; see the notes after them.", "structure": {"cell": {"a": 9.097, "b": 5.451, "c": 5.232, "beta": 124.93}, "sites": [["La", "2a", 0, 0, 0], ["Zn", "2a", 0.4987, 0, 0.4589], ["Ni", "2a", 0.2511, 0, 0.7406], ["Fe", "2a", 0.7483, 0, 0.2402], ["O", "2a", 0.507, 0, 0.8578], ["O", "2a", 0.991, 0, 0.5533], ["O", "4b", 0.1905, 0.2768, 0.4499], ["O", "4b", 0.3034, 0.2325, 0.0764]], "relaxed_in": "r²SCAN+U (U = 2.4 eV on Ni and 2.5 eV on Fe)", "before_relaxation": {"source": "a calculated one from the Alexandria database", "space_group": "Pc", "cell": {"a": 5.288, "b": 5.479, "c": 9.272, "beta": 124.62}, "sites": [["La", "2a", 0, 0.2239, 0], ["Zn", "2a", 0.4621, 0.2852, 0.4996], ["Ni", "2a", 0.2393, 0.2497, 0.7493], ["Fe", "2a", 0.7415, 0.2532, 0.2524], ["O", "2a", 0.0471, 0.4997, 0.3107], ["O", "2a", 0.0936, 0.0432, 0.3073], ["O", "2a", 0.4323, 0.4991, 0.1942], ["O", "2a", 0.4837, 0.0384, 0.6924], ["O", "2a", 0.5695, 0.2832, 0.0046], ["O", "2a", 0.8478, 0.234, 0.4958]]}}, "values": {"formation_energy_eV_per_atom": -1.891, "energy_above_hull_meV_per_atom": 132, "band_gap_eV": 0.0, "states_at_fermi_level_per_eV_per_atom": 0.04, "unenhanced_sommerfeld_coefficient_mJ_per_K2_per_mol_of_atoms": 0.1, "density_g_per_cm3": 6.48, "volume_Å3_per_atom": 10.64, "magnetic_order": "ferromagnetic", "kind_of_order_is_decided_in_this_method": true, "net_moment_μB_per_formula_unit": 5.0, "dimensions_of_bonding": 3, "is_polar": true, "nearest_neighbours_Å": {"Fe–O": 1.85, "Ni–O": 1.98, "Zn–O": 2.05, "La–O": 2.29}, "neighbours": {"La": "12 O (5 at 2.29 to 2.51 and 7 at 2.84 to 2.94 Å)", "Zn": "5 O (1 at 2.05, 2 at 2.15 and 2 at 2.17 Å) [distorted ZnO₅ square pyramid; 2 more O at 2.78 Å]", "Ni": "6 O (3 at 1.98, 2 at 1.99 and 1 at 2.04 Å) [NiO₆ octahedron, angles 79 to 99°]", "Fe": "6 O (1 at 1.85, 4 at 1.90 and 1 at 1.95 Å) [FeO₆ octahedron, angles 79 to 100°]", "O1": "1 Fe at 1.95 Å, 1 Ni at 2.04 Å, 1 Zn at 2.05 Å and 2 La at 2.84 Å", "O2": "1 Fe at 1.85 Å, 1 Ni at 1.98 Å (Fe–O–Ni 157°) and 2 La at 2.29 and 2.94 Å", "O3 and O4": "1 Fe at 1.90 Å, 1 Ni at 1.98 to 1.99 Å, 1 Zn at 2.15 to 2.17 Å and 2 La (1 at 2.48 to 2.51 and 1 at 2.85 to 2.90 Å)"}, "shortest_distances_of_other_pairs_Å": {"Zn–Fe": 3.07, "Zn–Ni": 3.08, "La–Ni": 3.18, "La–Fe": 3.18, "La–Zn": 3.64, "Ni–Fe": 3.71}, "lowest_mixture_of_other_formulas": [{"formula": "LaFeO3", "space_group": "Pnma", "share_of_atoms": 0.5, "formation_energy_eV_per_atom": -2.848, "structure_is_from": "the Materials Project"}, {"formula": "ZnNi2O4", "space_group": "I4_1/a", "share_of_atoms": 0.35, "formation_energy_eV_per_atom": -1.222, "structure_is_from": "the Materials Project"}, {"formula": "ZnO", "space_group": "P6_3mc", "share_of_atoms": 0.1, "formation_energy_eV_per_atom": -1.71, "structure_is_from": "the Materials Project"}, {"formula": "O2", "share_of_atoms": 0.05}], "energy_above_that_mixture_meV_per_atom": 132}, "notes_on_the_results": {"notes": ["The states at the Fermi level are averaged over about 0.1 eV. Its bands overlap so little that this average may be what gives it most of them, so they and the Sommerfeld coefficient are only rough.", "The crystal's relaxation began in space group Pc with 20 atoms in the primitive cell, and ended within 0.03 Å of the higher symmetry of space group Cm.", "Through its 12 O, La shares faces with 4 Ni and 4 Fe, edges with 4 Zn, and corners with 12 La and 2 Zn. Through its 5 O, Zn shares edges with 4 La, 1 Ni and 1 Fe, and corners with 2 La, 3 Ni and 3 Fe. Through its 6 O, Ni shares faces with 4 La, an edge with 1 Zn, and corners with 3 Zn and 6 Fe. Through its 6 O, Fe shares faces with 4 La, an edge with 1 Zn, and corners with 3 Zn and 6 Ni.", "The formation energy is relative to double hcp La, hcp Zn, Ni's fitted energy, Fe's fitted energy and O₂'s fitted energy.", "Occupations of the d shells' natural orbitals, out of 1 for each spin, with U = 2.5 eV on Fe and 2.4 eV on Ni: Ni, majority 1.00 × 2, 0.99, 0.92 × 2 and minority 0.99 × 3, 0.20, 0.19; Fe, majority 0.99 × 3, 0.81, 0.80 and minority 0.35 × 2, 0.19, 0.18, 0.17.", "The electrons with a U may settle in several states, and this is the lowest that a search found in this cell.", "It has no gap, as the valence and conduction bands overlap, by at least 0.14 eV.", "The crystal comes out as a metal with its U, which suits insulators: a U favours moments, and an order of charges or orbitals that would open a gap can be missed."]}, "run_times": {"relaxation_and_ground_state": ["The learned potential PET-OMat, first guess at the structure, which DFT may not use (20 atoms): 10 s on 4 vCPUs (Intel Xeon).", "r²SCAN+U single point, 14 runs (20 atoms): from 15 s (24 k-points, spin-polarised, light settings) to 42 s (48 k-points, spin-polarised) on 4 vCPUs (AMD EPYC), summing to 7.1 min.", "r²SCAN+U single point, 22 runs (spin-polarised): from 18 s (20 atoms, 96 k-points, light settings) to 72 s (40 atoms, 96 k-points) on 16 vCPUs, summing to 10 min.", "r²SCAN+U search for the lowest filling of the orbitals, 2 runs (20 atoms, 12 k-points, spin-polarised, light settings): 33 to 74 s each on 4 vCPUs (AMD EPYC).", "r²SCAN+U relaxation, 7 runs (spin-polarised): from 50 s (20 atoms, 96 k-points, 7 steps) to 4.2 min (20 atoms, 200 k-points, 11 steps) on 16 vCPUs, summing to 15 min.", "r²SCAN+U single point with band energies, 4 runs (10 atoms, 800 k-points, spin-polarised): from 27 s (bands at 68 k-points) to 58 s (bands at 552 k-points) on 16 vCPUs (AMD EPYC), summing to 2.3 min.", "Together these used 8.0 vCPU-hours."]}}